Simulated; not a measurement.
{"subject": "A step of wet etching: the Y–O bond of Y(OH)₂(H₂O)–OSi(OH)₃, attacked in water by F⁻, with 3 further water molecules", "context": "The cluster is a free molecule that stands for one site of a silicate of Y, with no lattice to hold it. A metal starts with at most four neighbours here, fewer than it has in many solids, and so may react far more easily than its film. Its levels include its uptake of water, which is taken to be fast, so they aren't like for like with a nonmetal's. It can take up only the case's own few waters, which it shares with any second metal, so it may still have too few. The etchant is met in ammonium fluoride and buffered HF. Clusters and etchants are crossed systematically, so this needn't be a workable etch, and one step's rate isn't a film's etch rate.", "cluster_smiles": "O[Si](O)(O)[O:2][Y:1]([OH])([OH])<-[OH2]", "etchant_smiles": "[F-:3]", "numbered_atoms": "1 is the centre, 2 leaves it, and 3 or an atom like it attacks. Protons on N, O, S and halogens are free to move, so the names are of the starting forms.", "total_charge": -1, "method": {"search": "A learned potential (OrbMol-v2), with a correction for the solvent that we fitted to DFT, searched at random for the complexes, intermediates and saddles, with protons passing directly or by way of the other molecules. It kept only paths on which the named etchant breaks the named bond, though a water may bind the centre too, and which leave the cluster's other bonds whole. So an attack by another of the molecules, on another bond or on a capping group may be faster. It also left out structures with a further bridge to a metal, which can be much lower. Most of that search ran on a quicker network that we taught to copy the potential, which then refined the lowest. A second search tried more of the waters on each metal, and other ways of sharing them and their protons, at the minima and saddles of the likelier paths, and a third did so again at those that then seemed to decide the barrier. DFT converged those that seemed clearly lower, and ωB97M-V chose among them. B3LYP-D4 binds each of a metal's ligands about 10 kJ/mol more weakly than ωB97M-V. That, and its liking for H₃O⁺, were then allowed for in choosing those forms, the paths and the side wells. All structures are closed shells, so no path by way of radicals, or of the solid's own electrons and holes, was searched.", "structures_and_vibrations": "B3LYP-D4 in PySCF, in a C-PCM continuum of water with SMD's radii (but at least 2 Å for metals), then converged the lowest candidates, followed each saddle downhill to both its ends by relaxations in short steps, and gave the vibrations, by differences of its forces. Its basis is def2-SVP on H to F, and def2-TZVP on heavier atoms without the main groups' f functions, with diffuse functions on N, chalcogens and halogens. Every structure, vibration and energy here is from DFT or beyond. ", "energies": "Final energies are single points by PySCF, in the def2-TZVPD basis with density fitting, in SMD's continuum of water at 25 °C, with SMD18's radii for Br and I and at least 2 Å for each metal. Elements past Kr have def2's scalar-relativistic core potentials, and there is no other relativity, no spin–orbit coupling and no counterpoise correction. The second continuum is C-PCM, with 1.2 times the van der Waals radii (1.32 Å for H, and at least 2.4 Å for metals) and no surface tensions. The values in a vacuum are on the same structures. There most ions with two or more negative charges don't bind their last electrons, which only the basis holds in. CCSD(T) is a composite estimate of its basis limit in a vacuum, with ωB97M-V's solvation energy added: Hartree–Fock in quadruple zeta, MP2's correlation extrapolated from triple and quadruple zeta (both by PySCF), and Psi4's DLPNO-CCSD(T) less its local MP2 in triple zeta, with its normal cut-offs, but for a tight one on pairs and looser ones on triples. The bases are jun-cc-pV(n+d)Z for H, B to F and Al to Cl, cc-pwCVnZ for the d block, and aug-cc-pwCVnZ less its highest diffuse shell for the heavier p block, with core potentials from Cu on. The d block's outer cores and the heavier p block's d shells are correlated, and other cores are frozen. On 14 small reactions of ours, the local approximation was 0.014 eV (0.6% of their mean size) from canonical CCSD(T) on average, and at most 0.04 eV (3%), and bound every complex a little too weakly.", "charges_and_bond_orders": "Charges, Wiberg's bond orders (both in intrinsic atomic orbitals) and frontier levels are ωB97M-V's in SMD. Atoms are numbered by their lines in that point's own structure, and angles are in degrees.", "free_energies": "A free energy adds to each method's energy the zero-point and thermal terms of a rigid rotor and harmonic oscillator, with Grimme's free-rotor entropy for soft modes, at 1 mol/L. Each state is the lowest arrangement that was found for it, with no symmetry number or entropy of conformers, so values are for one bond. Changes of conformer and of hydrogen bonds, the moves of protons away from an intermediate's centre or within the reactants' and products' complexes, and a metal's uptake of water are all taken to be fast.", "barriers_and_rates": "The barrier is the largest rise in free energy along the path, from the separate reactants, their complex, or any intermediate that is reached before that rise's top. B3LYP-D4, with estimated thermal terms, judges which minima off the path are so reached. But where such a minimum seemed deep enough to raise the barrier, and its way in lay within about 30 kJ/mol of that top, ωB97M-V at 25 °C settles it for all methods. Every method's barrier is along the path that is lowest by ωB97M-V, which needn't be its own lowest. Rates are Eyring's, with no tunnelling or recrossing. The continuum is that of pure water at 25 °C at every temperature, which is a rough stand-in for a hot or concentrated bath, and its own entropy is counted in the energy. Bringing molecules together costs a gas's entropy here, so a barrier from the separate reactants probably grows too fast with temperature, by roughly 15 kJ/mol in 100 K, and these rates give no reliable activation energy."}, "known_errors": "These calculations missed their check against measurements, in every method. On 31 measured rates of molecules in water, ωB97M-V's barriers are 13 kJ/mol (17%) off on average, which is over a hundredfold in rate. It orders 49 of 53 clearly different pairs of molecules' rates rightly, but its differences are about as far off as the measured ones are large. Against 19 etch rates of Si, Ge and their compounds, each taken as one site's barrier, it's 27 kJ/mol (30%) off, and orders only 16 of 21 clear pairs rightly, so it doesn't predict selectivities. Its 22 activation energies are 30 kJ/mol (51%) too low on average. No molecule tested an oxidation, fluoride's attack on Si, or any bond of Si or Ge but Si–O, and nothing tested HfO₂, ZrO₂, a low-k film or any III–V compound but AlN. For metals, ωB97M-V's barriers are 15 kJ/mol (29%) too low on average for eight exchanges on dissolved Al and Ga. Against nine etch rates of metals' oxides they are 44 (54%) too low, and order only 8 of 14 clear pairs rightly. In our own tests, three new searches in place of the one, with an earlier and less thorough way of following them up, moved 102 barriers by 4 kJ/mol (6%) on average, 13 of them by over 10, and by at most 26. Converging and vibrating the structures again in a triple-zeta basis on every atom moved 21 smaller cases' barriers by 1.2 kJ/mol (1.4%) on average, and by at most 4. The forces leave out the grid's response. Adding it, on a finer grid, moved 34 structures' free energies by 0.3 kJ/mol on average (0.4% of a typical barrier), and by at most 3.", "separate_reactants": {"about": "The zero of every level is the cluster alone at 1 mol/L, and the etchant together with its waters at 1 mol/L, each in the continuum. Its metal has taken up no more water there, so the other levels include any that it then binds.", "cluster": {"centre": "Y6", "centre's_charge": 1.64, "centre's_neighbours": [{"atoms": "Y6–O5", "group": "O(Si), which leaves", "length_ang": 2.156, "bond_order": 0.63, "charge": -1.03, "hydrogen_bonds_accepted": 0}, {"atoms": "Y6–O7", "group": "OH", "length_ang": 2.164, "bond_order": 0.64, "charge": -0.92, "hydrogen_bonds_accepted": 1, "angle_from_the_leaving_atom": 92}, {"atoms": "Y6–O8", "group": "OH", "length_ang": 2.121, "bond_order": 0.77, "charge": -0.94, "hydrogen_bonds_accepted": 0, "angle_from_the_leaving_atom": 112}, {"atoms": "Y6–O9", "group": "OH₂", "length_ang": 2.366, "bond_order": 0.33, "charge": -0.7, "hydrogen_bonds_accepted": 0, "angle_from_the_leaving_atom": 115}], "highest_filled_eV": -10.566, "lowest_empty_eV": 0.45}, "etchant_with_its_waters": {"molecules": "F⁻ + 3 H₂O", "highest_filled_eV": -11.043, "imaginary_modes_counted_as_real_per_cm": ["44i"]}}, "mechanism": "binding first: the metal takes a new group, beside its waters or in place of one, and the bond breaks afterwards", "lowest_path_found": [{"point": "the reactants' complex", "molecules": "SiYH₁₁O₉ + F⁻ + H₂O", "free_energy_at_25_C_kJ_per_mol": {"ωB97M-V": -40.2, "PBE0-D3(BJ)": -29.9, "r²SCAN-D4": -44.7, "LC-ωPBE-D3(BJ)": -29.2, "ωB97M-V in C-PCM": -89.1}, "energy_without_thermal_terms_by_ωB97M-V_kJ_per_mol": -125.1, "centre": "Y6", "centre's_charge": 1.34, "centre's_neighbours": [{"atoms": "Y6–O5", "group": "O(Si), which leaves", "length_ang": 2.189, "bond_order": 0.59, "charge": -1.02, "hydrogen_bonds_accepted": 0}, {"atoms": "Y6–O7", "group": "OH", "length_ang": 2.227, "bond_order": 0.55, "charge": -0.92, "hydrogen_bonds_accepted": 1, "angle_from_the_leaving_atom": 97}, {"atoms": "Y6–O8", "group": "OH", "length_ang": 2.124, "bond_order": 0.81, "charge": -0.9, "hydrogen_bonds_accepted": 0, "angle_from_the_leaving_atom": 102}, {"atoms": "Y6–O9", "group": "OH₂", "length_ang": 2.45, "bond_order": 0.27, "charge": -0.76, "hydrogen_bonds_accepted": 0, "angle_from_the_leaving_atom": 89}, {"atoms": "Y6–O12", "group": "OH₂", "length_ang": 2.439, "bond_order": 0.29, "charge": -0.74, "hydrogen_bonds_accepted": 0, "angle_from_the_leaving_atom": 84}, {"atoms": "Y6–O13", "group": "OH₂", "length_ang": 2.449, "bond_order": 0.27, "charge": -0.7, "hydrogen_bonds_accepted": 0, "angle_from_the_leaving_atom": 163}]}, {"point": "saddle 1", "what": "Between the two ends of its descents, Y6–F10 forms.", "unstable_mode_per_cm": "93i", "that_mode_mostly_changes": ["Y6–F10"], "free_energy_at_25_C_kJ_per_mol": {"ωB97M-V": -18.6, "PBE0-D3(BJ)": -4.5, "r²SCAN-D4": -22.8, "LC-ωPBE-D3(BJ)": -5.0, "ωB97M-V in C-PCM": -64.1}, "energy_without_thermal_terms_by_ωB97M-V_kJ_per_mol": -106.5, "centre": "Y6", "centre's_charge": 1.36, "centre's_neighbours": [{"atoms": "Y6–O5", "group": "O(Si), which leaves", "length_ang": 2.204, "bond_order": 0.56, "charge": -1.03, "hydrogen_bonds_accepted": 0}, {"atoms": "Y6–O8", "group": "OH", "length_ang": 2.176, "bond_order": 0.7, "charge": -0.95, "hydrogen_bonds_accepted": 0, "angle_from_the_leaving_atom": 103}, {"atoms": "Y6–O9", "group": "OH₂", "length_ang": 2.496, "bond_order": 0.24, "charge": -0.77, "hydrogen_bonds_accepted": 0, "angle_from_the_leaving_atom": 99}, {"atoms": "Y6–F10", "group": "F", "length_ang": 2.831, "bond_order": 0.13, "charge": -0.68, "hydrogen_bonds_accepted": 3, "angle_from_the_leaving_atom": 77}, {"atoms": "Y6–O11", "group": "OH", "length_ang": 2.219, "bond_order": 0.58, "charge": -0.92, "hydrogen_bonds_accepted": 1, "angle_from_the_leaving_atom": 93}, {"atoms": "Y6–O12", "group": "OH₂", "length_ang": 2.437, "bond_order": 0.28, "charge": -0.7, "hydrogen_bonds_accepted": 0, "angle_from_the_leaving_atom": 160}, {"atoms": "Y6–O13", "group": "OH₂", "length_ang": 2.512, "bond_order": 0.24, "charge": -0.75, "hydrogen_bonds_accepted": 0, "angle_from_the_leaving_atom": 86}]}, {"point": "intermediate 1", "what": "an intermediate with the bond whole, and a new group other than water on the metal", "molecules": "SiYH₉O₈F⁻ + 2 H₂O", "free_energy_at_25_C_kJ_per_mol": {"ωB97M-V": -53.4, "PBE0-D3(BJ)": -45.9, "r²SCAN-D4": -58.7, "LC-ωPBE-D3(BJ)": -45.4, "ωB97M-V in C-PCM": -107.6}, "energy_without_thermal_terms_by_ωB97M-V_kJ_per_mol": -140.6, "centre": "Y6", "centre's_charge": 1.41, "centre's_neighbours": [{"atoms": "Y6–O5", "group": "O(Si), which leaves", "length_ang": 2.298, "bond_order": 0.41, "charge": -1.04, "hydrogen_bonds_accepted": 1}, {"atoms": "Y6–O7", "group": "OH", "length_ang": 2.218, "bond_order": 0.58, "charge": -0.92, "hydrogen_bonds_accepted": 1, "angle_from_the_leaving_atom": 84}, {"atoms": "Y6–O8", "group": "OH", "length_ang": 2.26, "bond_order": 0.49, "charge": -0.88, "hydrogen_bonds_accepted": 2, "angle_from_the_leaving_atom": 84}, {"atoms": "Y6–O9", "group": "OH₂", "length_ang": 2.457, "bond_order": 0.27, "charge": -0.73, "hydrogen_bonds_accepted": 0, "angle_from_the_leaving_atom": 86}, {"atoms": "Y6–F10", "group": "F", "length_ang": 2.14, "bond_order": 0.59, "charge": -0.66, "hydrogen_bonds_accepted": 0, "angle_from_the_leaving_atom": 177}, {"atoms": "Y6–O12", "group": "OH₂", "length_ang": 2.432, "bond_order": 0.29, "charge": -0.73, "hydrogen_bonds_accepted": 0, "angle_from_the_leaving_atom": 87}]}, {"point": "saddle 2", "what": "Between the two ends of its descents, Y6–O5 breaks.", "unstable_mode_per_cm": "62i", "that_mode_mostly_changes": ["O5–Y6"], "free_energy_at_25_C_kJ_per_mol": {"ωB97M-V": -19.7, "PBE0-D3(BJ)": -12.4, "r²SCAN-D4": -30.6, "LC-ωPBE-D3(BJ)": -11.5, "ωB97M-V in C-PCM": -69.5}, "energy_without_thermal_terms_by_ωB97M-V_kJ_per_mol": -108.0, "centre": "Y6", "centre's_charge": 1.42, "centre's_neighbours": [{"atoms": "Y6–O5", "group": "O(Si), which leaves", "length_ang": 3.058, "bond_order": 0.1, "charge": -1.05, "hydrogen_bonds_accepted": 2}, {"atoms": "Y6–O7", "group": "OH", "length_ang": 2.222, "bond_order": 0.56, "charge": -0.92, "hydrogen_bonds_accepted": 1, "angle_from_the_leaving_atom": 72}, {"atoms": "Y6–O8", "group": "OH", "length_ang": 2.222, "bond_order": 0.56, "charge": -0.92, "hydrogen_bonds_accepted": 1, "angle_from_the_leaving_atom": 79}, {"atoms": "Y6–O9", "group": "OH₂", "length_ang": 2.457, "bond_order": 0.26, "charge": -0.78, "hydrogen_bonds_accepted": 0, "angle_from_the_leaving_atom": 53}, {"atoms": "Y6–F10", "group": "F", "length_ang": 2.12, "bond_order": 0.61, "charge": -0.65, "hydrogen_bonds_accepted": 0, "angle_from_the_leaving_atom": 160}, {"atoms": "Y6–O11", "group": "OH₂", "length_ang": 2.458, "bond_order": 0.28, "charge": -0.7, "hydrogen_bonds_accepted": 0, "angle_from_the_leaving_atom": 124}, {"atoms": "Y6–O12", "group": "OH₂", "length_ang": 2.427, "bond_order": 0.29, "charge": -0.73, "hydrogen_bonds_accepted": 0, "angle_from_the_leaving_atom": 80}]}, {"point": "the products' complex", "molecules": "YH₇O₅F⁻ + SiH₄O₄ + H₂O", "free_energy_at_25_C_kJ_per_mol": {"ωB97M-V": -44.0, "PBE0-D3(BJ)": -39.0, "r²SCAN-D4": -53.0, "LC-ωPBE-D3(BJ)": -36.8, "ωB97M-V in C-PCM": -97.4}, "energy_without_thermal_terms_by_ωB97M-V_kJ_per_mol": -116.4, "centre": "Y6", "centre's_charge": 1.41, "centre's_neighbours": [{"atoms": "Y6–O5", "group": "OH(Si), which leaves", "length_ang": 4.105, "bond_order": 0, "charge": -0.98, "hydrogen_bonds_accepted": 0}, {"atoms": "Y6–O7", "group": "OH", "length_ang": 2.219, "bond_order": 0.57, "charge": -0.9, "hydrogen_bonds_accepted": 1}, {"atoms": "Y6–O8", "group": "OH", "length_ang": 2.221, "bond_order": 0.57, "charge": -0.9, "hydrogen_bonds_accepted": 1}, {"atoms": "Y6–O9", "group": "OH", "length_ang": 2.291, "bond_order": 0.43, "charge": -0.88, "hydrogen_bonds_accepted": 2}, {"atoms": "Y6–F10", "group": "F", "length_ang": 2.145, "bond_order": 0.57, "charge": -0.67, "hydrogen_bonds_accepted": 0}, {"atoms": "Y6–O11", "group": "OH₂", "length_ang": 2.462, "bond_order": 0.27, "charge": -0.71, "hydrogen_bonds_accepted": 0}, {"atoms": "Y6–O13", "group": "OH₂", "length_ang": 2.467, "bond_order": 0.27, "charge": -0.74, "hydrogen_bonds_accepted": 0}]}], "barrier": {"at_25_C_kJ_per_mol": {"ωB97M-V": 33.6, "PBE0-D3(BJ)": 33.5, "r²SCAN-D4": 28.1, "LC-ωPBE-D3(BJ)": 33.9, "ωB97M-V in C-PCM": 38.1}, "range_over_the_methods_kJ_per_mol": 10.0, "that_range_as_percent_of_ωB97M-V's_barrier": 30, "by_ωB97M-V_it_runs": "from intermediate 1 to saddle 2", "its_parts_by_ωB97M-V_kJ_per_mol": {"energy_in_a_vacuum": 72.9, "the_continuum": -40.3, "zero_point_energy": -2.1, "thermal_enthalpy": -2.4, "minus_T_times_entropy": 5.5}, "the_same_rise_by_the_structures'_B3LYP-D4_kJ_per_mol": 31.8}, "rates": [{"celsius": 25, "barrier_by_ωB97M-V_kJ_per_mol": 33.6, "log10_of_the_rate_per_second_with_1_mol_per_L_of_etchant": {"ωB97M-V": 6.9, "PBE0-D3(BJ)": 6.9, "r²SCAN-D4": 7.9, "LC-ωPBE-D3(BJ)": 6.9, "ωB97M-V in C-PCM": 6.1}}, {"celsius": 80, "barrier_by_ωB97M-V_kJ_per_mol": 34.3, "log10_of_the_rate_per_second_with_1_mol_per_L_of_etchant": {"ωB97M-V": 7.8, "PBE0-D3(BJ)": 7.8, "r²SCAN-D4": 8.6, "LC-ωPBE-D3(BJ)": 7.8, "ωB97M-V in C-PCM": 7.1}}], "another_path": {"mechanism": "binding first: the metal takes a new group, beside its waters or in place of one, and the bond breaks afterwards", "points": ["the reactants' complex", "saddle 1", "intermediate 1", {"point": "saddle 3", "what": "Between the two ends of its descents, H21 moves from O11 to O5 and H24 moves from O12 to O11.", "unstable_mode_per_cm": "775i", "that_mode_mostly_changes": ["O11–H24", "O12–H24"], "free_energy_at_25_C_kJ_per_mol": {"ωB97M-V": -27.2, "PBE0-D3(BJ)": -29.8, "r²SCAN-D4": -46.4, "LC-ωPBE-D3(BJ)": -25.2, "ωB97M-V in C-PCM": -83.7}, "energy_without_thermal_terms_by_ωB97M-V_kJ_per_mol": -100.9, "centre": "Y6", "centre's_charge": 1.45, "centre's_neighbours": [{"atoms": "Y6–O5", "group": "OH(Si), which leaves", "length_ang": 2.482, "bond_order": 0.25, "charge": -0.92, "hydrogen_bonds_accepted": 0}, {"atoms": "Y6–O7", "group": "OH", "length_ang": 2.221, "bond_order": 0.57, "charge": -0.91, "hydrogen_bonds_accepted": 1, "angle_from_the_leaving_atom": 80}, {"atoms": "Y6–O8", "group": "OH", "length_ang": 2.272, "bond_order": 0.46, "charge": -0.87, "hydrogen_bonds_accepted": 2, "angle_from_the_leaving_atom": 79}, {"atoms": "Y6–O9", "group": "OH₂", "length_ang": 2.438, "bond_order": 0.29, "charge": -0.73, "hydrogen_bonds_accepted": 0, "angle_from_the_leaving_atom": 84}, {"atoms": "Y6–F10", "group": "F", "length_ang": 2.115, "bond_order": 0.62, "charge": -0.64, "hydrogen_bonds_accepted": 0, "angle_from_the_leaving_atom": 178}, {"atoms": "Y6–O12", "group": "OH₂", "length_ang": 2.332, "bond_order": 0.39, "charge": -0.81, "hydrogen_bonds_accepted": 0, "angle_from_the_leaving_atom": 81}], "other_changing_bonds": [{"atoms": "O5–H21", "length_ang": 1.072, "bond_order": 0.57}, {"atoms": "O11–H21", "length_ang": 1.417, "bond_order": 0.26}, {"atoms": "O11–H24", "length_ang": 1.268, "bond_order": 0.38}, {"atoms": "O12–H24", "length_ang": 1.164, "bond_order": 0.47}]}, {"point": "intermediate 2", "what": "an intermediate with the bond whole, and a new group other than water on the metal", "molecules": "SiYH₉O₈F⁻ + 2 H₂O", "free_energy_at_25_C_kJ_per_mol": {"ωB97M-V": -30.5, "PBE0-D3(BJ)": -25.9, "r²SCAN-D4": -39.7, "LC-ωPBE-D3(BJ)": -23.6, "ωB97M-V in C-PCM": -80.8}, "energy_without_thermal_terms_by_ωB97M-V_kJ_per_mol": -118.1, "centre": "Y6", "centre's_charge": 1.45, "centre's_neighbours": [{"atoms": "Y6–O5", "group": "OH(Si), which leaves", "length_ang": 2.485, "bond_order": 0.25, "charge": -0.89, "hydrogen_bonds_accepted": 0}, {"atoms": "Y6–O7", "group": "OH₂", "length_ang": 2.443, "bond_order": 0.28, "charge": -0.75, "hydrogen_bonds_accepted": 0, "angle_from_the_leaving_atom": 81}, {"atoms": "Y6–O8", "group": "OH", "length_ang": 2.222, "bond_order": 0.56, "charge": -0.93, "hydrogen_bonds_accepted": 1, "angle_from_the_leaving_atom": 79}, {"atoms": "Y6–O9", "group": "OH", "length_ang": 2.201, "bond_order": 0.6, "charge": -0.91, "hydrogen_bonds_accepted": 1, "angle_from_the_leaving_atom": 85}, {"atoms": "Y6–F10", "group": "F", "length_ang": 2.113, "bond_order": 0.63, "charge": -0.64, "hydrogen_bonds_accepted": 0, "angle_from_the_leaving_atom": 172}, {"atoms": "Y6–O12", "group": "OH₂", "length_ang": 2.419, "bond_order": 0.29, "charge": -0.73, "hydrogen_bonds_accepted": 0, "angle_from_the_leaving_atom": 79}]}, {"point": "saddle 4", "what": "Between the two ends of its descents, Y6–O5 breaks.", "unstable_mode_per_cm": "29i", "that_mode_mostly_changes": ["O5–Y6"], "free_energy_at_25_C_kJ_per_mol": {"ωB97M-V": -16.2, "PBE0-D3(BJ)": -16.2, "r²SCAN-D4": -29.1, "LC-ωPBE-D3(BJ)": -10.8, "ωB97M-V in C-PCM": -71.0}, "energy_without_thermal_terms_by_ωB97M-V_kJ_per_mol": -107.3, "centre": "Y6", "centre's_charge": 1.49, "centre's_neighbours": [{"atoms": "Y6–O5", "group": "OH(Si), which leaves", "length_ang": 2.876, "bond_order": 0.11, "charge": -0.92, "hydrogen_bonds_accepted": 0}, {"atoms": "Y6–O7", "group": "OH", "length_ang": 2.255, "bond_order": 0.48, "charge": -0.88, "hydrogen_bonds_accepted": 2, "angle_from_the_leaving_atom": 73}, {"atoms": "Y6–O8", "group": "OH", "length_ang": 2.231, "bond_order": 0.54, "charge": -0.91, "hydrogen_bonds_accepted": 1, "angle_from_the_leaving_atom": 82}, {"atoms": "Y6–O9", "group": "OH", "length_ang": 2.266, "bond_order": 0.47, "charge": -0.89, "hydrogen_bonds_accepted": 2, "angle_from_the_leaving_atom": 59}, {"atoms": "Y6–F10", "group": "F", "length_ang": 2.103, "bond_order": 0.64, "charge": -0.63, "hydrogen_bonds_accepted": 0, "angle_from_the_leaving_atom": 174}, {"atoms": "Y6–O12", "group": "OH₂", "length_ang": 2.426, "bond_order": 0.3, "charge": -0.75, "hydrogen_bonds_accepted": 0, "angle_from_the_leaving_atom": 82}]}, "the products' complex"], "barrier_at_25_C_kJ_per_mol": {"ωB97M-V": 37.2, "PBE0-D3(BJ)": 29.7, "r²SCAN-D4": 29.6, "LC-ωPBE-D3(BJ)": 34.6, "ωB97M-V in C-PCM": 36.6}}, "net_reaction": {"about": "That bond's reaction with the neutral reagent, between separate molecules in the continuum with no explicit water, each at 1 mol/L but for water, which is pure. Against eight measured equilibria, ωB97M-V's net reactions are 28 kJ/mol (109%) too favourable for the four in which HF replaces a borate's OH, and 6 (47%) off on average for the rest. Against the NBS tables (Wagman et al., J. Phys. Chem. Ref. Data 11, Suppl. 2, 1982), ωB97M-V in SMD hydrates a lone HF 14 kJ/mol (43%) too weakly, and a water 4 kJ/mol (16%) too strongly, which by itself makes the side with HF too high.", "smiles": "F + O[Si](O)(O)[O][Y]([OH])([OH])<-[OH2] >> O[Si](O)(O)O + [OH][Y]([OH])(<-[OH2])[F]", "free_energy_at_25_C_kJ_per_mol": {"ωB97M-V": -46.4, "PBE0-D3(BJ)": -44.0, "r²SCAN-D4": -46.4, "LC-ωPBE-D3(BJ)": -48.2, "CCSD(T)": -43.1, "ωB97M-V in C-PCM": -47.7}, "energy_without_thermal_terms_by_ωB97M-V_kJ_per_mol": -28.9}, "starts_in_the_search": 10830, "doubts": ["Some of these results are doubtful; see the notes after them."], "series": ["M(OH)₂(H₂O)–OSi(OH)₃, in which what changes is the element M", "Y(OH)₂(H₂O)–OSi(OH)₃ with each etchant"], "structures_ang": {"the separate cluster": ["O -0.874 2.195 -2.279", "Si -0.771 1.731 -0.690", "O -1.971 2.596 0.047", "O 0.621 2.290 -0.016", "O -0.886 0.142 -0.515", "Y 0.394 -1.366 0.345", "O 1.847 0.118 0.954", "O 1.223 -2.651 -1.124", "O -0.563 -2.593 2.127", "H -0.353 1.686 -2.916", "H -2.862 2.522 -0.324", "H 1.253 -2.605 -2.089", "H 2.797 0.045 0.791", "H 1.184 1.559 0.376", "H -0.768 -2.172 2.978", "H -0.272 -3.496 2.335"], "the reactants' complex": ["O 1.507 -0.381 -2.776", "Si 0.408 0.792 -2.395", "O 1.169 2.155 -1.860", "O -0.178 1.174 -3.903", "O -0.701 0.282 -1.365", "Y -1.118 -0.458 0.652", "O -0.320 -2.515 0.357", "O -3.224 -0.731 0.608", "O 1.222 -0.049 1.252", "F 1.294 2.482 0.706", "O 2.019 -1.956 -0.610", "O -1.128 1.904 1.258", "O -1.172 -0.741 3.085", "H 1.740 -0.997 -2.039", "H 1.220 2.293 -0.872", "H -0.742 1.959 -3.954", "H -0.852 -3.181 -0.099", "H -4.176 -0.847 0.672", "H 1.410 0.909 1.044", "H 1.774 -0.595 0.653", "H 1.124 -2.308 -0.275", "H 2.647 -2.692 -0.573", "H -0.199 2.253 1.084", "H -1.330 2.120 2.180", "H -1.968 -0.463 3.565", "H -0.424 -0.407 3.605"], "saddle 1": ["O -1.935 1.768 -1.188", "Si -2.234 0.179 -0.896", "O -3.302 -0.223 -2.099", "O -3.032 -0.005 0.562", "O -0.915 -0.701 -0.818", "Y 1.156 -0.590 -0.071", "O -1.265 -0.313 2.756", "O 2.104 -2.291 -1.041", "O 0.832 1.139 1.700", "F 0.563 2.112 -0.672", "O 0.691 -1.809 1.725", "O 3.378 0.290 0.408", "O 1.714 0.499 -2.264", "H -0.980 2.006 -1.004", "H -3.745 -1.081 -2.022", "H -1.935 -0.226 2.045", "H -0.607 -0.985 2.407", "H 2.262 -3.129 -0.585", "H 0.590 1.809 1.019", "H 0.001 0.860 2.153", "H -3.849 0.500 0.694", "H 0.563 -2.763 1.633", "H 4.047 0.252 -0.293", "H 3.449 1.180 0.788", "H 1.275 1.324 -1.925", "H 1.174 0.198 -3.011"], "intermediate 1": ["O -3.485 0.822 -0.230", "Si -1.949 0.933 0.375", "O -2.181 0.818 2.005", "O -1.368 2.424 -0.046", "O -0.918 -0.195 -0.118", "Y 1.234 -0.258 0.685", "O 0.254 -0.014 2.660", "O 1.263 1.915 0.066", "O 1.915 -0.758 -1.623", "F 3.260 -0.407 1.358", "O -1.465 -2.755 -0.327", "O 1.016 -2.680 0.695", "O 1.561 1.751 -2.542", "H -3.600 1.026 -1.169", "H -1.318 0.518 2.427", "H -0.367 2.406 -0.031", "H 0.720 0.294 3.448", "H 1.853 2.543 0.504", "H 1.403 -1.446 -2.075", "H 1.777 0.078 -2.145", "H -1.369 -1.754 -0.255", "H -2.143 -2.996 0.322", "H 1.658 -3.204 0.192", "H 0.120 -2.902 0.322", "H 1.433 1.924 -1.555", "H 0.694 1.915 -2.944"], "saddle 2": ["O -3.888 1.173 -0.383", "Si -2.311 1.013 0.111", "O -2.473 0.387 1.629", "O -1.688 2.545 0.150", "O -1.390 0.058 -0.784", "Y 1.378 0.049 0.516", "O -0.085 -0.618 2.049", "O 0.892 2.217 0.560", "O 0.849 0.397 -1.858", "F 2.886 0.183 2.000", "O 3.493 -0.132 -0.725", "O 1.254 -2.258 -0.226", "O -1.351 -2.524 -0.692", "H -4.039 1.666 -1.203", "H -1.600 -0.042 1.906", "H -0.688 2.520 0.297", "H 0.212 -0.660 2.968", "H 1.134 2.677 1.376", "H 4.263 -0.497 -0.262", "H 1.020 1.299 -2.166", "H -0.145 0.356 -1.609", "H 3.507 -0.524 -1.612", "H -1.811 -2.821 0.108", "H 0.294 -2.481 -0.410", "H -1.449 -1.510 -0.700", "H 1.736 -2.472 -1.039"], "the products' complex": ["O -4.632 0.097 0.029", "Si -2.995 0.210 0.169", "O -2.560 -0.254 1.676", "O -2.671 1.788 -0.100", "O -2.300 -0.754 -0.957", "Y 1.238 0.697 0.535", "O -0.002 -0.413 2.002", "O -0.200 2.382 0.371", "O 0.259 -0.366 -1.242", "F 2.684 1.721 1.745", "O 2.783 1.388 -1.253", "O 1.368 -2.743 -1.084", "O 2.740 -1.254 0.695", "H -5.035 -0.776 0.143", "H -1.554 -0.352 1.838", "H -1.705 2.070 0.088", "H 0.273 -1.280 2.329", "H -0.126 3.150 0.954", "H 3.257 2.229 -1.158", "H 0.405 -0.004 -2.128", "H -1.299 -0.622 -1.094", "H 2.455 1.377 -2.166", "H 2.359 -1.940 0.084", "H 0.871 -1.870 -1.204", "H 3.659 -1.129 0.415", "H 0.729 -3.352 -0.686"], "saddle 3": ["O -3.518 0.757 -0.230", "Si -1.997 0.886 0.371", "O -2.168 0.702 1.986", "O -1.351 2.323 -0.069", "O -0.957 -0.262 -0.181", "Y 1.361 -0.331 0.703", "O 0.244 -0.072 2.605", "O 1.216 1.840 0.049", "O 1.952 -0.738 -1.627", "F 3.353 -0.362 1.410", "O -1.370 -2.707 -0.170", "O 0.918 -2.619 0.626", "O 1.612 1.769 -2.542", "H -3.662 0.997 -1.157", "H -1.277 0.410 2.382", "H -0.338 2.281 -0.044", "H 0.661 0.315 3.386", "H 1.733 2.494 0.541", "H 1.450 -1.428 -2.087", "H 1.815 0.100 -2.145", "H -1.246 -1.295 -0.179", "H -1.953 -2.972 0.556", "H 1.488 -3.188 0.089", "H -0.177 -2.761 0.257", "H 1.448 1.915 -1.557", "H 0.762 1.945 -2.972"], "intermediate 2": ["O -3.188 -1.166 0.429", "Si -1.997 -0.245 -0.259", "O -1.967 -0.750 -1.825", "O -2.130 1.320 -0.016", "O -0.502 -0.679 0.376", "Y 1.594 0.219 -0.613", "O 0.156 2.167 -0.940", "O 0.602 -0.595 -2.427", "O 2.518 -1.596 0.223", "F 3.251 1.231 -1.446", "O 0.476 -3.152 0.703", "O 1.595 1.323 1.539", "O -0.896 2.066 2.213", "H -3.536 -0.858 1.278", "H -1.023 -0.717 -2.186", "H -0.786 1.951 -0.622", "H 0.070 2.408 -1.874", "H 0.797 -0.196 -3.287", "H 1.345 -2.673 0.500", "H -0.301 -1.647 0.498", "H 0.310 -3.721 -0.063", "H 3.389 -1.953 0.004", "H 1.950 0.797 2.272", "H 0.687 1.624 1.833", "H -1.424 1.814 1.394", "H -0.993 3.026 2.297"], "saddle 4": ["O -3.591 1.069 -0.823", "Si -2.112 1.137 -0.115", "O -2.253 0.729 1.463", "O -1.595 2.657 -0.385", "O -1.028 0.060 -0.726", "Y 1.577 0.520 0.403", "O 0.199 0.024 2.117", "O 0.886 2.640 0.331", "O 1.260 0.460 -1.840", "F 3.562 0.782 1.046", "O -0.264 -2.564 1.825", "O 1.763 -1.883 0.118", "O 1.560 -2.025 -2.611", "H -4.133 0.281 -0.669", "H -1.357 0.450 1.843", "H -0.610 2.763 -0.119", "H 0.480 0.285 3.006", "H 0.980 3.157 1.143", "H -1.133 -2.648 1.406", "H 1.494 1.216 -2.395", "H -0.349 0.297 -1.422", "H -0.160 -1.582 2.017", "H 0.709 -2.343 -2.945", "H 1.028 -2.315 0.617", "H 1.432 -1.038 -2.451", "H 1.654 -2.128 -0.834"]}, "notes_on_the_results": {"doubts": ["For saddle 4: the surface is so flat that the vibrations don't confirm it as a saddle."]}, "run_times": ["search by a learned potential (OrbMol-v2) plus a model of solvation (26 atoms): 804 s on 32 vCPUs (AMD EPYC).", "convergence of saddles, with the descents to their ends, by B3LYP-D4 in C-PCM water, in PySCF, 7 runs (26 atoms): 533 to 1,267 s each on 8 vCPUs (AMD EPYC, Intel Xeon).", "relaxation of the lowest candidates by B3LYP-D4 in C-PCM water, in PySCF, 7 runs (16 to 26 atoms): 37 to 603 s each on 8 vCPUs (AMD EPYC, Intel Xeon).", "search by a learned potential (OrbMol-v2) plus a model of solvation, 5 runs (10 to 26 atoms): 97 to 1,832 s each on 16 vCPUs (AMD EPYC, Intel Xeon).", "vibrations by B3LYP-D4 in C-PCM water, in PySCF, 10 runs (26 atoms): 426 to 727 s each on 32 vCPUs (AMD EPYC, Intel Xeon).", "def2-TZVPD single points in PySCF, in four functionals in SMD water, and in ωB97M-V also in C-PCM and a vacuum, 11 runs (26 atoms): 547 to 846 s each on 8 vCPUs (AMD EPYC, Intel Xeon).", "vibrations by B3LYP-D4 in C-PCM water, in PySCF (16 atoms): 320 s on 16 vCPUs (AMD EPYC).", "relaxation of the lowest candidates by B3LYP-D4 in C-PCM water, in PySCF, 4 runs (2 to 10 atoms): 12 to 180 s each on 4 vCPUs (AMD EPYC, Intel Xeon).", "vibrations by B3LYP-D4 in C-PCM water, in PySCF, 4 runs (2 to 10 atoms): 7 to 130 s each on 4 vCPUs (AMD EPYC, Intel Xeon).", "search by a learned potential (OrbMol-v2) plus a model of solvation, 3 runs (2 to 9 atoms): 11 to 228 s each on 4 vCPUs (AMD EPYC).", "def2-TZVPD single points in PySCF, in four functionals in SMD water, and in ωB97M-V also in C-PCM and a vacuum, 5 runs (2 to 16 atoms): 11 to 508 s each on 4 vCPUs (AMD EPYC, Intel Xeon)."]}